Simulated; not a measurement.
{"formula": "KBi3O4Br2", "space_group": "Amm2", "property": "band gap under pressure", "method": {"name": "r²SCAN, from cells of slightly less and more volume with the shape and atoms relaxed, at 0 K", "program": "dft", "known_error": "In our tests of r²SCAN on nine mostly stiff crystals without moments, the gap's dE/d ln V was on average 1.0 eV from the measured one and its dE/dP 7 meV per GPa, though a soft crystal's error per GPa can be many times that."}, "notes": ["The slopes leave out spin–orbit coupling, which can change them.", "The remaining notes are on the crystal's structure and ground state.", "With spin–orbit coupling a gap in r²SCAN is usually too narrow, so it needn't be nearer the real one than the gap without."], "caution": "Some of these results are doubtful; see the notes after them.", "values": {"gap_slope_with_pressure_meV_per_GPa": null, "gap_slope_with_log_volume_eV": null, "least_direct_gap_slope_with_log_volume_eV": -1.21, "hydrostatic_bulk_modulus_GPa": 38.3}, "structure": {"cell": {"a": 5.625, "b": 5.616, "c": 13.19}, "sites": [["K", "2a", 0, 0, 0], ["Bi", "2a", 0, 0, 0.2909], ["Bi", "2b", 0.5, 0, 0.4564], ["Bi", "2b", 0.5, 0, 0.7899], ["O", "8f", 0.2616, 0.2381, 0.3709], ["Br", "2a", 0, 0, 0.6403], ["Br", "2b", 0.5, 0, 0.1285]], "relaxed_in": "r²SCAN", "starting_structure": "a calculated one, made by putting other elements into a structure from the Materials Project or the Crystallography Open Database and relaxing it with the learned potential PET-OMat"}, "ground_state": {"method": "r²SCAN", "program": "dft", "energy_above_hull_meV_per_atom": 8, "band_gap_eV": 2.76, "band_gap_with_spin_orbit_eV": 2.31, "magnetic_order": "none"}, "notes_on_the_results": {"notes": ["With 2% less and more volume (steps of 0.02 in ln V), and the shape and atoms relaxed, the pressure changes by +0.81 and −0.72 GPa, which is a bulk modulus of 38.3 GPa. Each 1% of volume changes a by 0.16%, b by 0.16% and c by 0.69%.", "The r²SCAN gap changes by +18 meV when squeezed and by −29 meV when stretched. Those make no single slope, as the top of the valence bands moves to another k-point when stretched. The squeezed side alone gives a dE/d ln V of −0.89 eV and the stretched side −1.45, and neither counts as a result.", "The least direct gap changes by +26 meV when squeezed and by −22 meV when stretched, so its dE/d ln V is −1.21 eV and its dE/dP is 31.5 meV per GPa.", "The remaining notes are on the crystal's structure and ground state.", "The crystal lies 8 meV per atom above another structure of this formula, one built by analogy with a form of LiBi₃O₄Br₂, in space group Cmcm.", "Without spin–orbit coupling, a wide gap in r²SCAN of an oxide of Bi is typically within about 10% of the measured edge of absorption."]}, "run_times": {"this_property": ["r²SCAN relaxation in a fixed cell, 6 runs (10 atoms, 200 k-points): from 9 s (3 steps) to 41 s (5 steps) on 16 vCPUs (Intel Xeon), summing to 1.9 min.", "r²SCAN single point with band energies, 3 runs (10 atoms, 48 k-points, bands at 36 k-points): 16 to 40 s each on 4 vCPUs (Intel Xeon), summing to 92 s.", "Together these used 37 vCPU-minutes."]}}